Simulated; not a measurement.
{"formula": "Li9V5Si2O16", "space_group": "P-1", "property": "electric field gradients and quadrupole couplings", "method": {"name": "r²SCAN+U (U = 1 eV on V)", "program": "dft", "known_error": "In our tests on 74 crystals, none a known magnet or with a U, 83 quadrupole couplings lay typically 10% from the measured ones, but small ones can be far off, and in four salts with nearly degenerate d orbitals Fe's Mössbauer splittings were mostly 1.6 to 3 times too large."}, "notes": ["The gradients are for atoms at rest. Vzz is the tensor's principal value of largest size. A coupling is the size of eQVzz/h, for the isotope's tabulated quadrupole moment Q (Stone, IAEA, INDC(NDS)-0833, 2021). A site's number counts its element's sites in the structure's order.", "The gradients are those of the magnetic state, whose order, uneven filling of the orbitals or slight distortion can give a site a gradient or an asymmetry that the structure's symmetry forbids. Where it makes a site's atoms differ, the largest is given. An NQR line leaves out the hyperfine field of that order, which would split it.", "The remaining notes are on the crystal's structure and ground state.", "In our tests on oxides, the gap in r²SCAN with a U missed measured ones by 0.5 eV on average, and was about as often too wide as too narrow.", "r²SCAN+U can choose the wrong magnetic order, or give one to a crystal that really has none."], "caution": "Some of these results are doubtful; see the notes after them.", "structure": {"cell": {"a": 5.005, "b": 5.03, "c": 11.115, "alpha": 80.54, "beta": 85.6, "gamma": 80.62}, "sites": [["Li", "1a", 0, 0, 0], ["Li", "2i", 0.2449, 0.1839, 0.3066], ["Li", "2i", 0.2445, 0.4244, 0.0598], ["Li", "2i", 0.2521, 0.9374, 0.5605], ["Li", "2i", 0.2666, 0.6844, 0.8246], ["V", "1g", 0, 0.5, 0.5], ["V", "2i", 0.0025, 0.2441, 0.7613], ["V", "2i", 0.504, 0.3756, 0.6295], ["Si", "2i", 0.496, 0.8771, 0.1167], ["O", "2i", 0.1296, 0.5774, 0.6556], ["O", "2i", 0.1245, 0.8276, 0.4005], ["O", "2i", 0.1621, 0.058, 0.1523], ["O", "2i", 0.1685, 0.3187, 0.9009], ["O", "2i", 0.3748, 0.2928, 0.4672], ["O", "2i", 0.3822, 0.5731, 0.2007], ["O", "2i", 0.393, 0.0462, 0.7406], ["O", "2i", 0.4001, 0.821, 0.9724]], "relaxed_in": "r²SCAN+U (U = 1 eV on V)", "starting_structure": "a calculated one from the Materials Project"}, "values": {"sites": {"Li1": {"Vzz_1e21_V_per_m2": -0.097, "asymmetry": 0.2, "isotope": "7Li", "quadrupole_coupling_size_MHz": 0.094, "highest_NQR_line_MHz": 0.047}, "Li2": {"Vzz_1e21_V_per_m2": 0.104, "asymmetry": 0.64, "isotope": "7Li", "quadrupole_coupling_size_MHz": 0.101, "highest_NQR_line_MHz": 0.054}, "Li3": {"Vzz_1e21_V_per_m2": -0.093, "asymmetry": 0.21, "isotope": "7Li", "quadrupole_coupling_size_MHz": 0.089, "highest_NQR_line_MHz": 0.045}, "Li4": {"Vzz_1e21_V_per_m2": 0.104, "asymmetry": 0.4, "isotope": "7Li", "quadrupole_coupling_size_MHz": 0.101, "highest_NQR_line_MHz": 0.052}, "Li5": {"Vzz_1e21_V_per_m2": -0.087, "asymmetry": 0.26, "isotope": "7Li", "quadrupole_coupling_size_MHz": 0.084, "highest_NQR_line_MHz": 0.043}, "V1": {"Vzz_1e21_V_per_m2": 6.49, "asymmetry": 0.92, "Vzz_axis": "at 57° to its shortest bond (to O)", "isotope": "51V", "quadrupole_coupling_size_MHz": 8.16, "highest_NQR_line_MHz": 1.59}, "V2": {"Vzz_1e21_V_per_m2": -7.54, "asymmetry": 0.18, "Vzz_axis": "towards a neighbouring O", "isotope": "51V", "quadrupole_coupling_size_MHz": 9.48, "highest_NQR_line_MHz": 2.02}, "V3": {"Vzz_1e21_V_per_m2": -7.15, "asymmetry": 0.08, "Vzz_axis": "towards a neighbouring O", "isotope": "51V", "quadrupole_coupling_size_MHz": 8.99, "highest_NQR_line_MHz": 1.93}, "Si": {"Vzz_1e21_V_per_m2": 0.59, "asymmetry": 0.6}, "O1": {"Vzz_1e21_V_per_m2": 1.08, "asymmetry": 0.75, "isotope": "17O", "quadrupole_coupling_size_MHz": 0.667, "highest_NQR_line_MHz": 0.184}, "O2": {"Vzz_1e21_V_per_m2": 1.1, "asymmetry": 0.43, "isotope": "17O", "quadrupole_coupling_size_MHz": 0.682, "highest_NQR_line_MHz": 0.198}, "O3": {"Vzz_1e21_V_per_m2": 4.0, "asymmetry": 0.48, "isotope": "17O", "quadrupole_coupling_size_MHz": 2.47, "highest_NQR_line_MHz": 0.713}, "O4": {"Vzz_1e21_V_per_m2": 4.05, "asymmetry": 0.52, "isotope": "17O", "quadrupole_coupling_size_MHz": 2.51, "highest_NQR_line_MHz": 0.718}, "O5": {"Vzz_1e21_V_per_m2": -0.92, "asymmetry": 0.83, "isotope": "17O", "quadrupole_coupling_size_MHz": 0.567, "highest_NQR_line_MHz": 0.154}, "O6": {"Vzz_1e21_V_per_m2": 3.42, "asymmetry": 0.54, "isotope": "17O", "quadrupole_coupling_size_MHz": 2.12, "highest_NQR_line_MHz": 0.604}, "O7": {"Vzz_1e21_V_per_m2": 2.81, "asymmetry": 0.52, "isotope": "17O", "quadrupole_coupling_size_MHz": 1.74, "highest_NQR_line_MHz": 0.497}, "O8": {"Vzz_1e21_V_per_m2": -6.07, "asymmetry": 0.81, "isotope": "17O", "quadrupole_coupling_size_MHz": 3.76, "highest_NQR_line_MHz": 1.03}}}, "ground_state": {"method": "r²SCAN+U", "program": "dft", "energy_above_hull_meV_per_atom": 46, "magnetic_order": "antiferromagnetic"}, "notes_on_the_results": {"notes": ["By Löwdin's projections, V1's d orbitals hold 3.36 electrons, and dxy + dx²−y² − (dxz + dyz)/2 − dz² is +0.42, with z along the axis of Vzz; V2's d orbitals hold 3.37 electrons, and dxy + dx²−y² − (dxz + dyz)/2 − dz² is −0.64, with z along the axis of Vzz; V3's d orbitals hold 3.37 electrons, and dxy + dx²−y² − (dxz + dyz)/2 − dz² is −0.63, with z along the axis of Vzz. These counts move charge from anions to cations, so they compare only between sites with like neighbours, and to about 0.03 electron. A positive imbalance makes Vzz more positive, but uneven p orbitals, which aren't counted, often outweigh it.", "Where the asymmetry is near 1, Vzz's sign and axis say little.", "The remaining notes are on the crystal's structure and ground state.", "The electrons with a U may settle in several states, and this is the lowest that a search found in this cell."]}, "run_times": {"this_property": ["r²SCAN+U single point with electric field gradients (64 atoms, 72 k-points, spin-polarised): 3.9 min on 16 vCPUs (Intel Xeon).", "r²SCAN+U single point (64 atoms, 72 k-points, spin-polarised): 5.3 min on 16 vCPUs (Intel Xeon).", "Together these used 2.5 vCPU-hours."]}}